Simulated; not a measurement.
{"fragment": "CH4", "formula": "CH4", "covered_by": "CH3*, 10 in the cell, or 8.6 a nm²", "face": "Al₃Sc(111)", "about": "Part of a network of reactions for the thermal atomic layer deposition of Al3Sc on itself. The slab was cut from the crystal at rev-vdW-DF2's lattice (a = 4.094 Å), and is 7.3 Å thick, with its lowest 50% of atoms held and Al and Sc outermost. In rev-vdW-DF2 it had the lowest surface energy of 9 endings of 5 low-index faces that aren't polar, each in its smallest cell, at chemical potentials midway between those of the film's equilibria with its two neighbouring solids. In rev-vdW-DF2's tests of this slab with Cl, CO and an adatom, a finer k-mesh than the energies' moved an energy of adsorption by up to 0.03 eV (2.3%), a wider cell (where the site was the same) by 0.04 eV (2.8%), and more held layers by 0.11 eV (7.6%), where the percentages are of those energies' mean size.", "method": "Plane-wave PAW DFT in our DFT code. rev-vdW-DF2 made the structures and vibrations, from starts that learned potentials proposed, and r²SCAN+rVV10, optB88-vdW and RPBE are single points on those structures. optB88-vdW is close kin to rev-vdW-DF2, so their agreement shows little. RPBE has no dispersion, so it binds large fragments too weakly, to the slab and to each other. A star marks what is adsorbed. Energies are electronic, with no zero-point energy unless they say so. PET-MAD ran with D3 dispersion. The slab is Al48Sc16, with its lowest 32 atoms held, in a cell of 1.16 nm² by 27.5 Å, with a dipole correction. Its k-mesh is 2×2 shifted for structures and 3×3 shifted for energies, which are extrapolated from a Gaussian smearing of 0.2 eV. Each energy had a search for lower electronic states. rev-vdW-DF2's also tested for a magnet, and the other methods have spin only where it found one. In a bond or a structure the slab's atoms are marked (s) and the layer's (l), and z is from the slab's highest atom under the layer alone. Atoms count as bonded within 1.22 times the sum of their covalent radii plus 0.1 Å, and hollows of different stacking aren't told apart. Wavenumbers are with the slab held still, so by the reduced mass the stretch of a bond to one of its atoms is too low, by up to about half where that atom is much the lighter. The layer is held still too, so the stretch of a heavy atom's bond to one of its light atoms can be several times too low. The layer's copies are spectators, and whatever the equation names is added to them. Every structure has that same count, which stay whole on the slab but are arranged anew, and its energy is taken against the layer alone, as its own search arranged it, which needn't be the lowest way. What is added can squeeze the spectators into the rest of a small cell, which can cost more than on a wide face at this coverage. Only a metal atom that is added, bare or in a complex, may bond to spectators, and not if one of its ligands is their like. Any other bond to one counts as another species, and so as another step. Whether such a layer would form, or last at a process's temperature, isn't tested here.", "the_layer_alone_in_rev-vdW-DF2": {"copies_by_their_bonds": {"C to 1 Al and 1 Sc": 10}}, "known_errors": ["Against 9 binding energies of H, O and small molecules on Ru, Rh and Ir, derived from measurements, the mean absolute error was 0.33 eV (29% of the mean size) in rev-vdW-DF2, 0.49 (43%) in r²SCAN+rVV10, 0.33 (29%) in optB88-vdW and 0.29 (25%) in RPBE. In rev-vdW-DF2, all of them were too strong. RPBE's error is mostly that of NH₃ and two alkanes, which it binds too weakly or not at all. In rev-vdW-DF2, 7 differences between them of over 0.2 eV (0.61 on average) were 25% off, and 100% had the right sign. So rev-vdW-DF2 missed our pass mark (0.2 eV and 25%, with differences under 50% off and 85% right in sign). Trends between faces are barely tested. No measured case had a halogen, a precursor or a large ligand, or was on Mo or a compound.", "That check is of clean faces. Among spectators only two values were checked, water's binding among O on Ru and CO's barrier to burning among O on Rh (with 0.44 of a layer, against the measured 0.5), and the mean absolute error was 0.18 eV (20% of the mean size) in rev-vdW-DF2, 0.33 (37%) in r²SCAN+rVV10, 0.18 (21%) in optB88-vdW and 0.27 (30%) in RPBE. These are too few for a pass.", "A lower arrangement may exist. A fragment that is no step's reactant has seldom had such a start.", "Of 161 random states and tops on covered faces, a search twice as long from another seed found one lower by over 0.1 eV for 29 (18%), by 1.12 eV at most, and only a higher one for 25. It found one for 1 of the 2 that had none.", "In 14 random cases with no spin in the narrower cells, VASP's r²SCAN+rVV10 gave the saddles' heights over their two ends within 0.008 eV of this program's on average (1.0% of their mean size), and 0.04 eV at worst."], "search": "The learned potential PET-MAD relaxed 64 starts, and then 32 changes to the lowest. Another learned potential relaxed the lowest again. DFT relaxed 5 of the proposed structures.", "reaction": "CH4(g) → CH4*", "its_energy_eV": {"covered": {"rev-vdW-DF2": -0.17, "r²SCAN+rVV10": -0.18, "optB88-vdW": -0.22, "RPBE": 0.11, "range": "0.33 eV, 194% of their mean size (0.05 eV without RPBE)", "signs": "differ, but only by RPBE's"}, "clean": {"rev-vdW-DF2": -0.19, "r²SCAN+rVV10": -0.2, "optB88-vdW": -0.21, "RPBE": 0.1}}, "rise_from_the_clean_face_eV": {"rev-vdW-DF2": 0.02, "r²SCAN+rVV10": 0.03, "optB88-vdW": -0.01, "RPBE": 0.01, "range": "0.04 eV, of values near zero (0.04 eV without RPBE)", "signs": "too near zero to tell"}, "in_rev-vdW-DF2": {"bonded": "it lies clear of the slab", "bonded_on_the_clean_face": "no bond to the slab", "bonds_to_the_slab_Å": "none, and the nearest contact is 3.50 Å", "own_bonds_Å": {"C1–H2": 1.1, "C1–H3": 1.1, "C1–H4": 1.1, "C1–H5": 1.1}, "bader_charge_e": -0.02, "bader_charges_e": {"C1": -0.01, "H2": 0.0, "H3": -0.02, "H4": 0.0, "H5": 0.0}, "work_function_eV": {"the_layer_alone": 3.47, "with_it": 3.43}, "wavenumbers_cm-1": "3i 34 50 59 125 167 1286 1286 1291 1503 1506 2929 3027 3053 3054", "to_the_nearest_spectators_Å": ["H3–H(l) 2.38", "H3–H(l) 2.48", "H3–H(l) 2.50"], "structure_Å": "C1 0.00 0.00 4.29; H2 0.92 -0.49 4.63; H3 0.02 0.11 3.20; H4 -0.08 0.99 4.75; H5 -0.87 -0.61 4.58; H(l) 1.97 1.06 2.23; H(l) -2.07 1.09 2.32; H(l) -1.85 -0.99 1.97"}, "run_times": ["a search for a fragment's layers with the learned potential PET-MAD (128 atoms): 4,426 s on 16 vCPUs (AMD EPYC).", "anneals by molecular dynamics, and relaxations with a learned potential, and not DFT (104 atoms): 67 s on one shared H100.", "relaxations with a learned potential, and not DFT, 2 runs (104 to 109 atoms): 1 s each on one shared H100.", "rev-vdW-DF2 relaxation of a slab in our DFT code, 9 runs (104 to 109 atoms): 49 to 209 s each on 16 vCPUs (AMD EPYC, Intel Xeon).", "rev-vdW-DF2 single point on a slab in our DFT code, with a search for lower electronic states, 4 runs (104 to 109 atoms): 24 to 517 s each on 16 vCPUs (AMD EPYC, Intel Xeon).", "a search for a fragment's poses with the learned potential PET-MAD (69 atoms): 128 s on 16 vCPUs (AMD EPYC).", "a search for a fragment's poses among spectators with the learned potential PET-MAD (109 atoms): 482 s on 16 vCPUs (AMD EPYC).", "r²SCAN+rVV10 single point on a slab in our DFT code, with a search for lower electronic states, 2 runs (104 to 109 atoms): 82 to 129 s each on 16 vCPUs (AMD EPYC, Intel Xeon).", "optB88-vdW single point on a slab in our DFT code, with a search for lower electronic states, 2 runs (104 to 109 atoms): 68 to 139 s each on 16 vCPUs (Intel Xeon).", "RPBE single point on a slab in our DFT code, with a search for lower electronic states, 2 runs (104 to 109 atoms): 27 to 70 s each on 16 vCPUs (AMD EPYC, Intel Xeon).", "rev-vdW-DF2 force constants of an adsorbate by finite differences in our DFT code (109 atoms): 1,361 s on 16 vCPUs (Intel Xeon)."]}